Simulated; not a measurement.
{"formula": "Zr2Br3Cl3", "space_group": "P-62m", "property": "Bader charges", "method": {"name": "r²SCAN+rVV10, with Bader's analysis of the density", "program": "our DFT code", "known_error": "In our tests on over 100 crystals, our DFT code's and VASP's mean charges of an element differed by 0.01 e in the median, and by about 0.3 e at most, in perchlorates, where our DFT code's match a calculation with all the electrons."}, "notes": ["A Bader charge is not an oxidation state: in a salt it's usually smaller, and in an alloy it also counts how the atoms share the space.", "Our own script averages the atoms' charges, and gives any maximum of the density on a bond between two like atoms of a non-metal or metalloid to those atoms."], "caution": "The crystal's structure or ground state is in some doubt; see the notes after the results.", "structure": {"cell": {"a": 6.585, "c": 6.156}, "sites": [["Zr", "2e", 0, 0, 0.2638], ["Br", "3f", 0.3295, 0, 0], ["Cl", "3g", 0.6851, 0, 0.5]], "relaxed_in": "r²SCAN+rVV10", "starting_structure": "a calculated one from the Open Quantum Materials Database"}, "values": {"mean_charges_e": {"Zr": 1.93, "Br": -0.63, "Cl": -0.66}, "mean_basin_volumes_Å3": {"Zr": 13.4, "Br": 35.8, "Cl": 31.7}}, "ground_state": {"method": "r²SCAN+rVV10", "program": "our DFT code", "energy_above_hull_meV_per_atom": 11, "magnetic_order": "none"}, "notes_on_the_results": {"notes": ["The remaining notes are on the crystal's structure and ground state.", "In r²SCAN+rVV10, a gap as narrow as this crystal's is often half the real one, or less."]}, "run_times": {"this_property": ["Our DFT code, r²SCAN+rVV10 single point with Bader charges (8 atoms, 8×8×8 k-mesh): 36 s on 4 vCPUs (Intel Xeon)."]}}